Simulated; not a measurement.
{"formula": "C12H28Cl2CuN4O2", "space_group": "P-1", "property": "magnetic ground state among collinear orders", "method": {"name": "r²SCAN+rVV10", "program": "dft", "known_error": "On insulators without a U in our tests, it told rightly whether a magnet has a net moment or is an antiferromagnet in 124 of 135, missed measured ordered moments by 0.4 μB on average, and gave an order to 9 of 22 that really have none. Its competing phases and elements may have used any of our builds. Put on one zero, their energies agreed within 0.13 meV per atom in nine of ten, but about one magnetic run in fifty ended in another state."}, "notes": ["The moments are spins alone, and a site's is that within a sphere whose radius is about 0.4 of its atom's shortest bond.", "r²SCAN binds monovalent Cu in halides too weakly against divalent Cu and the metal, by 0.3 to 0.5 eV for each Cu atom in our tests against measurement. So it makes the real CuCl, CuBr and CuI unstable, and halides with less Cu too stable.", "Without a U, the gap in r²SCAN+rVV10 of a compound with moments on an open d shell can be several times too narrow."], "caution": "Some of these results are doubtful; see the notes after them.", "structure": {"cell": {"a": 6.443, "b": 7.712, "c": 8.575, "alpha": 95.85, "beta": 108.44, "gamma": 96.41}, "sites": [["N", "2i", 0.1659, 0.1492, 0.8922], ["N", "2i", 0.2283, 0.2554, 0.2488], ["H", "2i", 0.0463, 0.6159, 0.8368], ["H", "2i", 0.0743, 0.1511, 0.7715], ["H", "2i", 0.0805, 0.3904, 0.961], ["H", "2i", 0.1508, 0.8355, 0.6827], ["H", "2i", 0.1545, 0.6212, 0.5853], ["H", "2i", 0.1651, 0.5021, 0.343], ["H", "2i", 0.1515, 0.014, 0.4471], ["H", "2i", 0.3067, 0.0988, 0.8933], ["H", "2i", 0.3321, 0.4087, 0.9178], ["H", "2i", 0.3607, 0.1291, 0.6312], ["H", "2i", 0.4318, 0.4748, 0.2153], ["H", "2i", 0.4851, 0.3409, 0.4788], ["H", "2i", 0.4786, 0.1245, 0.3806], ["H", "2i", 0.4992, 0.2633, 0.1661], ["Cu", "1a", 0, 0, 0], ["C", "2i", 0.0476, 0.7106, 0.6139], ["C", "2i", 0.0755, 0.3699, 0.2809], ["C", "2i", 0.2316, 0.3332, 0.9766], ["C", "2i", 0.2464, 0.1436, 0.5101], ["C", "2i", 0.3616, 0.3372, 0.158], ["C", "2i", 0.3754, 0.2191, 0.4068], ["O", "2i", 0.0994, 0.2581, 0.5405], ["Cl", "2i", 0.3041, 0.8441, 0.0963]], "relaxed_in": "r²SCAN+rVV10", "starting_structure": "a measured one from the Crystallography Open Database"}, "values": {"magnetic_order": "antiferromagnetic", "kind_of_order_is_decided_in_this_method": true, "net_moment_μB_per_formula_unit": 0.0, "site_moments_μB": {"Cu": [0.61, -0.61], "Cl": [0.08, -0.08]}, "list_of_orders": [{"order": "the ground state's order (spins opposed in all of the Cu–Cu pairs at 6.44 Å, none at 7.71 Å and all at 8.57 Å)", "energy_meV_per_magnetic_atom": -3.3}, {"order": "spins opposed in all of the Cu–Cu pairs at 6.44 Å, none at 7.71 Å and none at 8.57 Å", "energy_meV_per_magnetic_atom": -3.3}, {"order": "spins opposed in all of the Cu–Cu pairs at 6.44 Å, all at 7.71 Å and none at 8.57 Å", "energy_meV_per_magnetic_atom": -3.3}, {"order": "spins opposed in all of the Cu–Cu pairs at 6.44 Å, all at 7.71 Å and all at 8.57 Å", "energy_meV_per_magnetic_atom": -3.3}, {"order": "parallel spins", "energy_meV_per_magnetic_atom": 0}]}, "ground_state": {"method": "r²SCAN+rVV10", "program": "dft", "energy_above_hull_meV_per_atom": 163}, "notes_on_the_results": {"notes": ["By their coarse meshes of k-points, the list's energies can be several meV off.", "Its volume ends 7% smaller than in the measured structure from which it began. The calculation leaves out thermal and zero-point expansion.", "Spins are opposed in all of the Cu–Cu pairs at 6.44 Å and in none at 7.71 Å. The spins form alternating (1 0 −1) layers, 5.9 Å apart. With its spins parallel, the net moment is 1.00 μB per formula unit, which counts the spin outside the spheres too.", "This is the lowest state found from nine collinear starts. The list's distances and energies, per Cu, are from rougher runs with fewer k-points, on the structure relaxed from parallel spins. With the full k-points, and relaxed only where that promised a gain, this state lies 3.3 meV per Cu below parallel spins. Relaxing this order promised next to no gain, so its structure is the one to which the parallel start relaxed. The list leaves out further states, from 0.0 up."]}}